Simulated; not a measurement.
{"material": "amorphous SiO₂/largely crystalline HfO₂ with an oxide layer of 75% C and 25% La", "family": "dipole layers between amorphous silica and largely crystalline hafnia", "design": {"dopant": "La", "codopant": "C", "share": 75}, "added_cations_1e14_per_cm2": {"C": 5.44, "La": 1.81}, "method": "Learned potentials made this structure. NEP89 quenched the two films, and PET-MAD relaxed them, and then, with every mass set to 25 u, melted the middle of the stack at 5000 K, held it at 3200 K for 4.5 ps, cooled it to 1400 K in 9 ps and then to 100 K, and relaxed it. r²SCAN at 500 eV (PAW, Γ point, dipole correction) then relaxed it for up to 12 steps, towards 0.12 eV/Å. Atoms tagged 0 stayed where the potentials put them, and those tagged 2 moved as one body. The undoped stacks' and crystalline oxides' values were calculated beforehand in the DFT code, with the same PAW files. A threshold shift is the vacuum step of a blank, which is the same stack with a layer of HfO₂, less this stack's. In trials with C alone, no chain of bonds joined the silica to the hafnia in 12 of 16 cells. The shift of such a cell is that of two separate faces with the oxide between them, and not of a bonded gate stack. About half of the carbon was free CO₂.", "check_against_measurements": "This method missed its check: for six elements, differences between mean shifts were 0.32 V off, where 0.25 was allowed and predicting no change gives 0.44. That supports a large change's direction, and not its size. The other quantities are unchecked.", "limits": "There is no silicon channel, gate metal or fixed charge, and the layer was put at the interface by hand. The potentials have no explicit long-range electrostatics. PET-MAD's energies favour large dipoles more than r²SCAN's do, so it probably exaggerates differences between layers. The slab's free faces can set its gap. The melt's height is fixed by an assumed volume for each oxide, which the added thickness mostly repeats.", "note": "This is one small glass. Its step scatters from glass to glass by 0.6 to 1.2 V, depending on the layer, so only the mean of many is a prediction. A state's shares are as the DFT code divides it among the atoms, and another division would give other shares.", "zero_of_the_shifts": "The blank only adds HfO₂ to HfO₂, which should shift nothing, yet its vacuum step lies 0.26 ± 0.05 V from that of the stack with no layer, for an unknown cause. So the zero of these shifts is unsure by about that much, and those from the blank were mostly more negative than the measured ones.", "r2SCAN": {"vacuum_step_hafnia_less_silica_eV": -2.364, "slab_gap_eV": 3.785, "highest_filled_state_shares": {"O": 0.95, "Si": 0.03, "Hf": 0.0, "C": 0.0, "La": 0.02}, "lowest_empty_state_shares": {"O": 0.4, "Si": 0.0, "Hf": 0.6, "C": 0.0, "La": 0.0}, "threshold_shift_V": 1.348, "largest_force_left_eV_per_angstrom": 0.456, "dopants": {"C": {"effective_coordination_number": 2.15, "oxygen_bond_angstrom": 1.181, "share_of_its_oxygens_on_Si": 0.0, "share_of_its_oxygens_on_Hf": 0.23}, "La": {"effective_coordination_number": 4.49, "oxygen_bond_angstrom": 2.367, "share_of_its_oxygens_on_Si": 0.56, "share_of_its_oxygens_on_Hf": 0.22}}, "Si_O_Si_bridges": 46, "oxygens_on_one_Si": 4, "O_O_bonds": 0}, "structure_from_the_learned_potentials": {"cell_angstrom": [10.5, 10.5, 30.0], "elements": "O Si O O O Si Si Si Si O O Si O O O O Si O O O O O O Si O Si O O O O O Si O O O O Si O O Si O O Si O Si Si O O O Si Si Si Si O Si Si O Si O O O Si Si O O O O O O O O O O Hf O O O Hf Hf Hf O O O Hf O O O O Hf Hf Hf Hf O Hf Hf O O O O O Hf Hf O O O Hf Hf Hf O O O O O O O Hf O O O O O O O Hf O O Hf Hf Hf O O Hf O O O O Hf O O O O O O Hf C O C C O O C La O O O O La O O O C O O O O C O", "tags": "10011101111111000001100011010111011110101011100001010001110100000111000122221112212121111111212211222121222122221112111221121212211122112211221211111111111111111111111", "positions_angstrom": [[4.635, 8.168, 11.856], [4.524, 10.298, 5.766], [1.972, 4.996, 6.312], [3.168, 0.09, 9.557], [2.326, 4.52, 10.786], [4.392, 2.004, 11.602], [3.104, 3.962, 6.882], [10.027, 6.605, 12.063], [5.578, 9.428, 11.257], [0.787, 8.789, 10.012], [8.572, 6.43, 12.716], [1.319, 8.517, 11.512], [5.072, 0.491, 11.513], [7.205, 2.905, 10.361], [4.598, 0.019, 7.404], [3.506, 0.895, 5.102], [0.924, 6.164, 6.777], [7.426, 4.479, 6.159], [9.435, 8.549, 8.476], [0.61, 5.472, 12.543], [6.999, 9.222, 11.94], [1.912, 10.171, 6.707], [0.801, 6.593, 8.346], [9.848, 1.529, 6.11], [0.122, 8.05, 12.547], [7.369, 5.508, 12.114], [3.828, 8.836, 5.542], [7.546, 1.511, 12.87], [4.62, 3.964, 6.215], [3.438, 5.84, 12.838], [4.544, 5.769, 10.462], [10.46, 7.61, 9.274], [3.237, 8.404, 8.06], [4.88, 2.744, 12.927], [5.992, 6.077, 12.686], [2.129, 7.141, 11.243], [2.221, 0.533, 10.779], [7.57, 10.186, 7.359], [7.705, 4.017, 12.681], [2.565, 8.672, 6.586], [9.912, 0.025, 12.133], [9.697, 3.078, 6.516], [7.962, 2.638, 11.799], [2.158, 9.81, 11.891], [4.633, 6.544, 11.915], [2.15, 1.126, 5.985], [9.974, 0.565, 7.423], [9.91, 5.659, 6.393], [6.497, 2.114, 6.746], [3.722, 4.438, 9.92], [7.138, 0.727, 6.175], [9.88, 0.911, 10.812], [8.919, 4.444, 6.865], [8.658, 4.427, 8.483], [4.135, 9.626, 8.688], [7.333, 4.237, 9.426], [5.387, 9.206, 9.627], [2.102, 5.651, 11.902], [6.092, 4.233, 8.361], [2.799, 1.725, 11.682], [2.488, 2.455, 6.881], [8.942, 10.105, 8.241], [6.124, 3.7, 6.818], [1.508, 7.546, 6.103], [8.492, 1.073, 5.33], [7.344, 5.465, 10.496], [8.825, 0.312, 9.702], [9.848, 6.662, 10.451], [3.309, 4.565, 8.347], [6.03, 0.002, 5.23], [0.724, 1.404, 5.253], [4.475, 3.046, 10.312], [3.579, 2.75, 23.08], [5.329, 3.867, 23.361], [0.083, 5.277, 22.879], [5.323, 5.238, 24.83], [1.736, 9.282, 21.211], [7.132, 0.06, 20.777], [6.926, 5.364, 20.728], [7.082, 1.284, 24.47], [7.08, 0.027, 22.888], [8.905, 4.387, 21.161], [1.828, 10.487, 24.842], [5.26, 2.992, 19.048], [7.077, 8.001, 23.071], [7.718, 6.779, 19.691], [8.54, 2.102, 17.722], [1.849, 1.322, 21.104], [1.567, 8.246, 19.262], [3.461, 10.462, 20.675], [0.268, 5.442, 20.75], [1.955, 2.766, 19.678], [3.568, 5.278, 22.879], [9.018, 2.956, 19.459], [8.833, 3.865, 23.364], [8.826, 5.24, 24.831], [8.767, 1.458, 20.837], [5.284, 3.921, 21.175], [8.835, 10.488, 24.84], [5.33, 10.488, 24.844], [5.327, 9.118, 23.371], [3.714, 5.391, 20.764], [3.576, 0.026, 22.887], [3.555, 4.192, 19.101], [0.082, 2.75, 23.082], [3.573, 6.529, 24.464], [1.83, 3.868, 23.367], [0.063, 0.317, 20.762], [0.081, 0.028, 22.883], [0.076, 8.002, 23.074], [5.333, 2.43, 24.89], [1.822, 7.681, 24.894], [10.318, 7.2, 20.074], [4.784, 4.656, 15.374], [5.322, 9.727, 21.212], [3.581, 1.281, 24.47], [7.091, 4.005, 19.22], [0.033, 9.601, 19.179], [2.471, 4.659, 15.267], [1.832, 2.43, 24.898], [5.328, 7.678, 24.892], [2.149, 6.5, 20.201], [6.368, 1.423, 19.579], [7.075, 6.531, 24.46], [0.184, 4.214, 19.203], [7.072, 5.276, 22.875], [7.103, 0.861, 17.521], [8.828, 9.118, 23.367], [0.082, 1.279, 24.471], [0.244, 1.761, 19.289], [2.071, 2.385, 17.3], [8.818, 8.283, 19.237], [7.084, 2.752, 23.077], [8.823, 7.68, 24.891], [7.472, 9.787, 18.842], [1.87, 4.089, 21.25], [1.826, 9.118, 23.368], [3.575, 8.001, 23.08], [5.638, 2.257, 17.19], [5.261, 6.502, 20.68], [1.826, 5.238, 24.841], [8.831, 2.431, 24.897], [8.788, 9.342, 21.185], [0.076, 6.532, 24.464], [6.434, 7.77, 15.832], [10.32, 3.564, 15.48], [3.619, 4.677, 15.297], [1.498, 1.569, 16.691], [0.989, 7.97, 17.266], [3.998, 0.376, 14.785], [3.438, 9.857, 14.678], [8.474, 9.735, 13.576], [2.89, 8.849, 14.607], [3.179, 9.348, 19.08], [7.202, 0.405, 15.596], [9.256, 7.877, 17.305], [6.175, 2.347, 14.619], [8.064, 4.073, 15.558], [3.729, 1.666, 19.55], [9.475, 2.427, 11.283], [10.354, 8.202, 16.637], [5.644, 7.871, 16.667], [7.217, 7.671, 14.981], [0.958, 0.764, 16.079], [0.839, 1.027, 10.134], [9.201, 3.819, 15.524], [10.272, 8.681, 15.503]]}, "structure_after_r2SCAN": {"cell_angstrom": [10.5, 10.5, 30.0], "elements": "O Si O O O Si Si Si Si O O Si O O O O Si O O O O O O Si O Si O O O O O Si O O O O Si O O Si O O Si O Si Si O O O Si Si Si Si O Si Si O Si O O O Si Si O O O O O O O O O O Hf O O O Hf Hf Hf O O O Hf O O O O Hf Hf Hf Hf O Hf Hf O O O O O Hf Hf O O O Hf Hf Hf O O O O O O O Hf O O O O O O O Hf O O Hf Hf Hf O O Hf O O O O Hf O O O O O O Hf C O C C O O C La O O O O La O O O C O O O O C O", "tags": "10011101111111000001100011010111011110101011100001010001110100000111000122221112212121111111212211222121222122221112111221121212211122112211221211111111111111111111111", "positions_angstrom": [[4.649, 8.098, 11.84], [4.524, 10.298, 5.766], [1.972, 4.996, 6.312], [3.189, 0.086, 9.57], [2.333, 4.451, 10.787], [4.399, 1.94, 11.567], [3.104, 3.962, 6.882], [10.039, 6.593, 12.054], [5.573, 9.365, 11.221], [0.811, 8.764, 10.005], [8.584, 6.43, 12.722], [1.348, 8.469, 11.495], [5.083, 0.43, 11.513], [7.217, 2.927, 10.329], [4.598, 0.019, 7.404], [3.506, 0.895, 5.102], [0.924, 6.164, 6.777], [7.426, 4.479, 6.159], [9.435, 8.549, 8.476], [0.603, 5.436, 12.514], [7.018, 9.141, 11.828], [1.912, 10.171, 6.707], [0.801, 6.593, 8.346], [9.848, 1.529, 6.11], [0.156, 8.02, 12.536], [7.392, 5.515, 12.094], [3.828, 8.836, 5.542], [7.557, 1.534, 12.766], [4.62, 3.964, 6.215], [3.428, 5.787, 12.828], [4.562, 5.681, 10.471], [10.457, 7.607, 9.267], [3.237, 8.404, 8.06], [4.889, 2.744, 12.86], [5.989, 5.989, 12.693], [2.137, 7.083, 11.212], [2.229, 0.495, 10.791], [7.57, 10.186, 7.359], [7.77, 4.018, 12.65], [2.565, 8.672, 6.586], [9.943, 0.035, 12.112], [9.697, 3.078, 6.516], [8.018, 2.653, 11.723], [2.18, 9.761, 11.889], [4.637, 6.474, 11.91], [2.15, 1.126, 5.985], [9.974, 0.565, 7.423], [9.91, 5.659, 6.393], [6.497, 2.114, 6.746], [3.722, 4.373, 9.909], [7.138, 0.727, 6.175], [9.908, 0.902, 10.784], [8.919, 4.444, 6.865], [8.658, 4.427, 8.483], [4.135, 9.626, 8.688], [7.332, 4.262, 9.406], [5.378, 9.16, 9.601], [2.099, 5.599, 11.882], [6.092, 4.233, 8.361], [2.811, 1.675, 11.707], [2.488, 2.455, 6.881], [8.942, 10.105, 8.241], [6.124, 3.7, 6.818], [1.508, 7.546, 6.103], [8.492, 1.073, 5.33], [7.352, 5.484, 10.483], [8.83, 0.317, 9.697], [9.835, 6.669, 10.448], [3.309, 4.565, 8.347], [6.03, 0.002, 5.23], [0.724, 1.404, 5.253], [4.458, 2.956, 10.254], [3.27, 2.726, 22.625], [5.02, 3.843, 22.906], [-0.227, 5.253, 22.424], [5.013, 5.214, 24.375], [1.439, 9.264, 20.767], [6.82, 0.004, 20.335], [6.622, 5.312, 20.269], [6.773, 1.26, 24.016], [6.77, 0.003, 22.434], [8.597, 4.333, 20.719], [1.519, 10.464, 24.388], [4.934, 2.949, 18.599], [6.767, 7.977, 22.617], [7.457, 6.691, 19.218], [8.182, 2.085, 17.277], [1.534, 1.293, 20.63], [1.3, 8.208, 18.873], [3.167, 10.439, 20.216], [-0.04, 5.398, 20.293], [1.63, 2.723, 19.194], [3.258, 5.254, 22.425], [8.7, 2.92, 19.005], [8.523, 3.842, 22.909], [8.516, 5.216, 24.376], [8.446, 1.41, 20.367], [4.967, 3.882, 20.733], [8.525, 10.464, 24.386], [5.02, 10.465, 24.389], [5.017, 9.095, 22.916], [3.41, 5.341, 20.309], [3.267, 0.002, 22.432], [3.241, 4.152, 18.645], [-0.228, 2.727, 22.627], [3.263, 6.505, 24.01], [1.52, 3.844, 22.913], [-0.251, 0.284, 20.296], [-0.228, 0.004, 22.428], [-0.234, 7.978, 22.62], [5.024, 2.407, 24.436], [1.512, 7.657, 24.44], [10.033, 7.183, 19.688], [4.679, 4.889, 15.466], [5.01, 9.678, 20.781], [3.271, 1.257, 24.016], [6.772, 3.95, 18.785], [-0.252, 9.553, 18.729], [2.42, 5.383, 15.623], [1.523, 2.406, 24.443], [5.018, 7.654, 24.438], [1.843, 6.448, 19.776], [6.001, 1.368, 19.19], [6.765, 6.507, 24.005], [-0.152, 4.19, 18.74], [6.763, 5.253, 22.42], [6.761, 0.798, 17.148], [8.518, 9.095, 22.912], [-0.228, 1.256, 24.016], [-0.08, 1.724, 18.822], [1.624, 2.528, 16.754], [8.536, 8.222, 18.808], [6.774, 2.728, 22.622], [8.513, 7.657, 24.437], [7.181, 9.722, 18.43], [1.554, 4.038, 20.786], [1.516, 9.095, 22.913], [3.266, 7.978, 22.626], [5.356, 2.244, 16.778], [4.958, 6.447, 20.177], [1.517, 5.215, 24.386], [8.521, 2.407, 24.443], [8.493, 9.295, 20.741], [-0.234, 6.509, 24.01], [6.076, 7.871, 15.659], [10.013, 4.97, 15.57], [3.541, 5.141, 15.524], [0.875, 1.978, 16.034], [0.76, 7.873, 16.901], [3.321, 0.154, 14.807], [3.071, 9.53, 14.643], [8.389, 9.796, 13.483], [2.833, 8.409, 14.505], [2.95, 9.252, 18.68], [6.93, 0.407, 15.264], [9.032, 7.77, 16.888], [6.311, 2.641, 14.45], [7.688, 4.899, 15.568], [3.384, 1.616, 19.041], [9.526, 2.44, 11.216], [10.145, 8.188, 16.299], [5.35, 7.918, 16.563], [6.805, 7.826, 14.756], [0.16, 1.442, 15.314], [0.868, 0.996, 10.116], [8.86, 4.956, 15.569], [10.089, 8.846, 15.25]]}, "run_times": ["melt and quench of 2 cells with the learned potential PET-MAD, 64 runs (167 atoms): 2,798 to 6,594 s each on 4 vCPUs (AMD EPYC, Intel Xeon).", "r²SCAN relaxation, 121 runs (167 atoms): 194 to 1,022 s each on 16 vCPUs (AMD EPYC, Intel Xeon).", "HSE06 single point, 4 runs (167 atoms): 457 to 934 s each on 16 vCPUs (AMD EPYC, Intel Xeon)."]}